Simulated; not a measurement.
{"material": "amorphous B₅₆Si₂₃Ca₂₁ oxide", "nominal_atomic_percent": {"B": 22.31, "Ca": 8.37, "O": 60.16, "Si": 9.16}, "how_its_cells_were_made": "The learned potential PET-MAD-S 1.6 cooled 6 melts of about 98 atoms (starting temperature 3500 to 4400 K) at 97 to 120 K/ps, with its pressure corrected to DFT's, to 45% of their starting temperature, and then to 300 K in a few ps. VASP, in r²SCAN+rVV10 without spin, then relaxed each glass's atoms and volume at 0 K. Springs kept the hot anions from pairing. So fast a quench leaves more disorder than a real glass has, and the composition may really crystallise or unmix.", "cell": "Number 1 of 6. One cell's values scatter about the glass's.", "atoms_in_the_cell": {"B": 22, "Ca": 8, "O": 59, "Si": 9}, "structure": {"method": "A learned potential's quench, last relaxed in r²SCAN+rVV10 by our DFT code.", "cubic_cell_side_angstrom": 11.121, "positions_angstrom": {"B": [[0.8, 4.9, 10.36], [5.36, 2.94, 4.51], [8.12, 7.84, 10.77], [2.01, 0.09, 2.29], [7.0, 8.29, 7.29], [2.15, 3.04, 9.39], [10.93, 5.13, 8.08], [0.46, 7.46, 7.21], [5.47, 7.12, 4.15], [9.75, 5.62, 3.75], [7.27, 5.98, 2.89], [7.04, 3.67, 8.68], [3.8, 9.6, 2.41], [4.67, 9.35, 4.7], [10.87, 10.47, 5.2], [9.92, 0.35, 8.66], [3.23, 5.13, 9.91], [1.24, 1.09, 8.05], [4.08, 4.14, 5.23], [10.35, 8.16, 0.81], [10.21, 9.49, 7.46], [10.83, 10.7, 1.01]], "Ca": [[0.91, 4.96, 5.3], [9.84, 3.09, 9.65], [5.11, 7.01, 0.66], [8.38, 5.17, 0.45], [6.16, 6.12, 8.74], [3.21, 0.69, 5.59], [7.63, 5.1, 5.83], [10.11, 2.14, 6.33]], "O": [[4.37, 5.8, 10.08], [6.65, 2.41, 9.16], [0.76, 2.73, 4.99], [9.31, 7.42, 0.3], [6.42, 10.98, 9.52], [1.88, 0.91, 3.4], [2.19, 1.85, 8.68], [0.5, 6.11, 7.34], [5.18, 8.06, 5.09], [3.15, 4.95, 5.56], [5.48, 4.29, 4.83], [9.73, 5.59, 5.06], [0.23, 7.53, 1.47], [7.46, 9.38, 6.56], [4.06, 2.69, 4.97], [8.44, 2.77, 5.05], [10.88, 2.31, 2.56], [1.99, 5.66, 10.22], [7.2, 6.88, 10.61], [1.45, 0.44, 6.93], [6.76, 6.63, 4.03], [5.25, 9.0, 10.91], [3.28, 10.8, 2.02], [0.21, 4.99, 0.57], [1.01, 3.43, 10.04], [1.57, 8.1, 6.71], [4.48, 6.64, 3.29], [1.99, 7.34, 4.27], [3.12, 8.44, 2.06], [11.01, 1.18, 8.59], [10.14, 10.31, 6.35], [10.31, 9.5, 0.67], [8.66, 5.68, 2.88], [7.29, 7.03, 7.0], [10.45, 8.16, 7.48], [8.4, 1.49, 2.64], [6.51, 4.18, 7.55], [3.26, 3.82, 9.38], [4.85, 9.55, 3.27], [0.95, 10.81, 1.56], [0.61, 9.54, 4.71], [5.25, 10.46, 5.47], [11.02, 5.5, 3.12], [6.59, 5.67, 1.82], [2.23, 5.96, 2.1], [7.92, 4.38, 9.45], [7.72, 0.18, 4.78], [3.18, 9.54, 5.06], [10.54, 4.01, 7.46], [10.65, 0.53, 4.53], [7.91, 9.12, 10.39], [10.81, 5.31, 9.44], [6.2, 8.57, 8.43], [10.07, 0.67, 0.72], [10.01, 10.12, 8.65], [6.16, 2.07, 3.9], [6.66, 0.78, 7.06], [9.15, 3.09, 0.64], [8.74, 1.06, 8.63]], "Si": [[6.35, 9.39, 9.87], [6.78, 10.71, 5.95], [7.05, 0.98, 8.61], [0.63, 5.97, 1.74], [1.87, 8.64, 5.23], [2.96, 7.1, 2.98], [9.58, 1.94, 1.63], [7.75, 1.68, 4.1], [0.49, 1.69, 3.83]]}}, "density": {"method": "The volume that VASP's r²SCAN+rVV10 gave after the learned potential's quench.", "known_error": "It was 4% from the measured density (root mean square) in 45 oxide glasses and dense films.", "caution": "Some of these results are doubtful; see the notes after them.", "g_per_cm3": 2.12, "notes_on_the_results": {"caution": ["In this cell, 7.7% of the volume lies over 2.2 Å from any atom, where another cell of this glass has 1%. Such holes can put the density, the conductivity and the dielectric constants far under a dense film's."]}}, "thermal_conductivity": {"method": "Calculated by the harmonic theory of Allen and Feldman, in r²SCAN+rVV10 without spin, by our plane-wave PAW DFT code. That relaxed the cell's atoms again at its volume, to 0.003 eV/Å, and found its force constants by perturbation theory, at 500 eV and Γ. They were interpolated to 4×4×4 wavevectors, with the long-ranged forces of the Born charges. A mode's diffusivity sums its couplings to the others by the heat flux, and we gave that sum's delta function a Gaussian's standard deviation of 1.7 meV, which is four spacings of the lower half of the modes. The modes have Bose–Einstein statistics, and the structure is frozen at every temperature. Anharmonicity, the long free paths of sound waves, any electrons' heat and a film's interfaces are left out.", "known_error": "It usually reads low, and it failed its check on films. For about 55 bulk oxide glasses at room temperature, it gave a median 0.8 of the measured value, and 0.65 to 1.1 for eight in ten. About a quarter of those were measured as diffusivities, which we multiplied by our own heat capacities. For 19 oxide and nitride films the median was 0.8 too, but that range was 0.5 to 1.6, and it predicted the changes between one laboratory's films no better than assuming none. In–Zn and In–Ga–Zn oxides read 0.45 to 0.75, and no oxide of Hf or Zr could be checked. Other temperatures are nearly unchecked, and the cold values can be much lower still, as Si₃N₄'s was at 100 K.", "at_300_k_w_per_m_k": 0.604, "along_x_y_and_z_at_300_k_w_per_m_k": [0.621, 0.698, 0.493], "by_temperature_w_per_m_k": {"100 K": 0.336, "150 K": 0.442, "200 K": 0.513, "250 K": 0.564, "300 K": 0.604, "400 K": 0.663, "500 K": 0.704, "600 K": 0.733}}, "dielectric_response": {"method": "Perturbation theory in r²SCAN+rVV10 by our DFT code, on a shifted 2×2×2 mesh, with the ions' part from the harmonic modes at Γ. One soft mode can dominate that part in a cell.", "known_error": "These weren't themselves checked against measurements. In 356 oxide cells both constants were a median 2% above those of a method in VASP, whose static constant erred by about 25% against measured oxides. That one was 1.6 to 1.8 times too high for five of nine films with much La or Zr, and only 0.4 to 0.6 of the four highest measured constants, those of Nb₂O₅, SrTa₂O₆, LaLuO₃ and a bismuth borate.", "electronic_dielectric_constant": 2.24, "static_dielectric_constant": 5.02, "mean_born_charges_e": {"B": 2.17, "Ca": 2.29, "O": -1.6, "Si": 3.15}}, "run_times": ["r²SCAN+rVV10 relaxation, perturbation theory with a field and Allen–Feldman sums in our DFT code (98 atoms): 510 s on 16 vCPUs (AMD EPYC)."]}